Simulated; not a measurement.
{"material": "amorphous SiO₂/largely crystalline HfO₂ with an oxide layer of Ca", "family": "dipole layers between amorphous silica and largely crystalline hafnia", "design": {"dopant": "Ca", "codopant": null, "share": 50}, "added_cations_1e14_per_cm2": {"Ca": 7.26}, "method": "Learned potentials made this structure. NEP89 quenched the two films, and PET-MAD relaxed them, and then, with every mass set to 25 u, melted the middle of the stack at 5000 K, held it at 3200 K for 4.5 ps, cooled it to 1400 K in 9 ps and then to 100 K, and relaxed it. r²SCAN at 500 eV (PAW, Γ point, dipole correction) then relaxed it for up to 12 steps, towards 0.12 eV/Å. Atoms tagged 0 stayed where the potentials put them, and those tagged 2 moved as one body. The undoped stacks' and crystalline oxides' values were calculated beforehand in the DFT code, with the same PAW files. A threshold shift is the vacuum step of a blank, which is the same stack with a layer of HfO₂, less this stack's.", "check_against_measurements": "This method missed its check: for six elements, differences between mean shifts were 0.32 V off, where 0.25 was allowed and predicting no change gives 0.44. That supports a large change's direction, and not its size. The other quantities are unchecked. No measured shift was compared for Ca.", "limits": "There is no silicon channel, gate metal or fixed charge, and the layer was put at the interface by hand. The potentials have no explicit long-range electrostatics. PET-MAD's energies favour large dipoles more than r²SCAN's do, so it probably exaggerates differences between layers. The slab's free faces can set its gap. The melt's height is fixed by an assumed volume for each oxide, which the added thickness mostly repeats.", "note": "This is one small glass. Its step scatters from glass to glass by 0.6 to 1.2 V, depending on the layer, so only the mean of many is a prediction. A state's shares are as the DFT code divides it among the atoms, and another division would give other shares.", "zero_of_the_shifts": "The blank only adds HfO₂ to HfO₂, which should shift nothing, yet its vacuum step lies 0.26 ± 0.05 V from that of the stack with no layer, for an unknown cause. So the zero of these shifts is unsure by about that much, and those from the blank were mostly more negative than the measured ones.", "threshold_shift_of_all_cells_V": {"mean": -0.842, "standard_error": 0.079, "cells": 128, "mean_from_the_stack_with_no_layer": -0.578}, "r2SCAN": {"vacuum_step_hafnia_less_silica_eV": 0.639, "slab_gap_eV": 3.483, "highest_filled_state_shares": {"O": 0.95, "Si": 0.0, "Hf": 0.05, "Ca": 0.0}, "lowest_empty_state_shares": {"O": 0.69, "Si": 0.25, "Hf": 0.01, "Ca": 0.05}, "threshold_shift_V": -1.99, "largest_force_left_eV_per_angstrom": 0.111, "dopants": {"Ca": {"effective_coordination_number": 4.46, "oxygen_bond_angstrom": 2.338, "share_of_its_oxygens_on_Si": 0.61, "share_of_its_oxygens_on_Hf": 0.55}}, "Si_O_Si_bridges": 41, "oxygens_on_one_Si": 14, "O_O_bonds": 0}, "structure_from_the_learned_potentials": {"cell_angstrom": [10.5, 10.5, 28.0], "elements": "O O O O Si O O Si O Si O Si O O O O O Si Si O O Si Si Si O Si O O O Si O O O Si Si O O O Si O Si O O Si O Si O O Si O O O O O Si O O O O O O Si O Si Si O O O Si O O Si O O Hf O O O O O Hf O Hf Hf O O O Hf Hf O Hf Hf O O Hf Hf O O O O O O O O O Hf O O Hf Hf O O O O O O O Hf O O O Hf Hf Hf O Hf Hf O O O Hf O O O Hf O O O Hf O Hf O Hf O O O Ca O Ca O Ca O O Ca O Ca Ca Ca Ca O", "tags": "1110101011001110101010100111111101010000011100000000000110011100111100011122121222121121222221111111221212212122121121211121112222122112211121221111111111111111", "positions_angstrom": [[3.9, 5.197, 11.61], [7.481, 7.885, 9.706], [9.82, 2.213, 11.792], [5.884, 2.443, 5.369], [0.546, 3.043, 11.036], [0.564, 1.267, 5.284], [9.605, 10.193, 10.6], [8.22, 1.629, 8.169], [9.109, 6.063, 9.063], [4.487, 5.04, 10.162], [4.979, 0.571, 7.134], [3.121, 4.092, 7.552], [5.452, 8.37, 11.362], [1.341, 6.244, 8.716], [0.021, 4.37, 10.206], [8.508, 2.124, 5.13], [7.802, 4.736, 11.904], [9.2, 8.319, 5.746], [2.482, 7.459, 8.339], [8.0, 7.351, 5.14], [5.63, 0.972, 9.704], [5.835, 0.018, 8.388], [5.289, 8.8, 12.94], [1.862, 1.843, 8.646], [3.276, 1.653, 5.5], [5.819, 7.887, 9.896], [8.322, 1.963, 9.763], [3.426, 4.867, 8.949], [0.227, 6.96, 11.066], [0.15, 5.97, 9.789], [7.812, 0.677, 12.265], [2.128, 9.352, 16.294], [7.012, 6.582, 7.417], [7.773, 4.65, 13.51], [3.934, 6.487, 6.039], [2.797, 8.21, 9.688], [9.583, 1.3, 7.366], [5.411, 6.386, 5.345], [4.66, 1.943, 6.319], [0.157, 7.94, 5.097], [6.974, 6.236, 5.816], [6.16, 1.957, 16.87], [3.26, 1.888, 9.468], [8.915, 1.008, 11.098], [1.915, 0.639, 7.555], [9.534, 1.0, 5.762], [1.792, 3.168, 7.684], [2.84, 7.321, 5.18], [8.152, 7.243, 8.378], [7.395, 0.229, 7.981], [2.162, 9.77, 5.294], [4.149, 7.168, 7.48], [7.429, 4.682, 5.498], [3.195, 5.057, 6.264], [1.643, 8.293, 5.677], [4.332, 2.027, 11.855], [5.511, 6.271, 9.765], [9.048, 9.944, 5.495], [7.467, 2.858, 7.411], [6.385, 4.073, 14.247], [5.362, 3.598, 10.067], [7.902, 10.201, 13.592], [4.41, 3.12, 7.408], [1.981, 0.748, 5.909], [4.634, 2.11, 10.269], [0.789, 1.914, 9.824], [5.449, 9.008, 8.774], [1.546, 3.4, 12.205], [7.337, 3.072, 5.803], [9.196, 7.953, 7.349], [1.437, 8.235, 7.274], [3.586, 0.845, 12.786], [7.616, 0.571, 14.929], [9.344, 6.047, 18.432], [2.173, 0.554, 22.475], [0.42, 6.952, 22.899], [0.769, 0.656, 15.06], [2.176, 9.801, 20.891], [7.214, 3.158, 19.26], [5.674, 9.808, 20.887], [9.172, 0.555, 22.473], [5.673, 7.281, 21.088], [9.532, 1.303, 18.768], [5.673, 0.558, 22.472], [7.369, 8.462, 16.777], [8.832, 3.562, 14.207], [5.673, 2.031, 21.082], [7.595, 2.92, 15.796], [7.424, 8.395, 21.371], [7.424, 4.512, 22.844], [5.673, 5.807, 22.476], [0.425, 3.14, 21.373], [3.924, 4.512, 22.848], [0.382, 2.964, 19.231], [3.022, 7.279, 15.648], [0.304, 9.118, 15.098], [4.348, 7.78, 13.696], [4.021, 2.704, 19.264], [6.165, 6.171, 18.246], [0.892, 0.422, 18.8], [0.423, 4.51, 22.844], [9.174, 7.276, 21.078], [8.942, 2.045, 16.973], [7.426, 6.955, 22.898], [7.605, 0.734, 18.967], [7.424, 3.144, 21.37], [2.173, 7.273, 21.085], [5.676, 10.171, 17.905], [3.922, 8.393, 21.375], [9.175, 8.056, 18.111], [7.424, 9.762, 22.846], [0.422, 9.76, 22.842], [7.483, 8.269, 19.285], [2.173, 2.023, 21.083], [3.219, 0.469, 17.881], [3.856, 8.424, 19.229], [3.921, 6.953, 22.903], [7.65, 5.031, 18.666], [9.174, 2.026, 21.083], [3.373, 1.651, 14.216], [2.006, 2.545, 16.816], [2.173, 2.019, 18.737], [3.923, 3.144, 21.373], [5.654, 8.135, 18.284], [9.35, 10.076, 17.562], [2.157, 9.107, 18.39], [2.173, 5.804, 22.476], [5.673, 4.559, 20.889], [3.923, 1.703, 22.899], [3.925, 9.762, 22.848], [2.541, 0.89, 15.929], [7.422, 1.705, 22.896], [9.171, 9.804, 20.888], [10.004, 7.849, 16.296], [5.746, 1.568, 18.808], [9.174, 4.553, 20.887], [0.423, 1.702, 22.902], [3.048, 5.583, 14.64], [7.45, 10.461, 16.954], [4.784, 7.675, 16.472], [9.173, 5.806, 22.47], [7.635, 4.603, 16.737], [0.424, 8.39, 21.37], [2.176, 4.552, 20.892], [0.47, 8.217, 19.198], [6.881, 8.903, 13.408], [2.505, 6.633, 12.613], [8.057, 6.17, 13.992], [0.329, 2.578, 13.988], [2.325, 0.171, 12.135], [6.645, 6.525, 15.718], [4.816, 10.328, 13.077], [9.328, 9.398, 13.636], [1.185, 9.428, 10.737], [2.205, 7.09, 17.471], [4.123, 3.916, 13.558], [8.72, 7.434, 12.322], [1.092, 5.844, 18.954], [7.7, 4.271, 9.893], [1.531, 7.94, 14.16]]}, "structure_after_r2SCAN": {"cell_angstrom": [10.5, 10.5, 28.0], "elements": "O O O O Si O O Si O Si O Si O O O O O Si Si O O Si Si Si O Si O O O Si O O O Si Si O O O Si O Si O O Si O Si O O Si O O O O O Si O O O O O O Si O Si Si O O O Si O O Si O O Hf O O O O O Hf O Hf Hf O O O Hf Hf O Hf Hf O O Hf Hf O O O O O O O O O Hf O O Hf Hf O O O O O O O Hf O O O Hf Hf Hf O Hf Hf O O O Hf O O O Hf O O O Hf O Hf O Hf O O O Ca O Ca O Ca O O Ca O Ca Ca Ca Ca O", "tags": "1110101011001110101010100111111101010000011100000000000110011100111100011122121222121121222221111111221212212122121121211121112222122112211121221111111111111111", "positions_angstrom": [[3.884, 5.18, 11.543], [7.463, 7.898, 9.689], [9.795, 2.207, 11.784], [5.884, 2.443, 5.369], [0.504, 3.071, 11.074], [0.564, 1.267, 5.284], [9.683, 10.242, 10.469], [8.22, 1.629, 8.169], [9.089, 6.051, 9.013], [4.51, 5.042, 10.118], [4.979, 0.571, 7.134], [3.121, 4.092, 7.552], [5.309, 8.44, 11.195], [1.304, 6.199, 8.66], [-0.055, 4.353, 10.169], [8.508, 2.124, 5.13], [7.8, 5.046, 11.712], [9.2, 8.319, 5.746], [2.443, 7.436, 8.35], [8.0, 7.351, 5.14], [5.64, 0.963, 9.692], [5.835, 0.018, 8.388], [5.139, 8.747, 12.789], [1.862, 1.843, 8.646], [3.276, 1.653, 5.5], [5.782, 7.881, 9.804], [8.353, 2.008, 9.723], [3.424, 4.889, 8.926], [0.182, 6.921, 11.006], [0.112, 5.931, 9.737], [7.672, 0.667, 11.966], [1.954, 9.441, 15.937], [7.012, 6.582, 7.417], [7.669, 4.819, 13.306], [3.934, 6.487, 6.039], [2.736, 8.138, 9.723], [9.583, 1.3, 7.366], [5.411, 6.386, 5.345], [4.66, 1.943, 6.319], [0.157, 7.94, 5.097], [6.974, 6.236, 5.816], [5.882, 2.049, 16.471], [3.286, 1.912, 9.422], [8.952, 1.02, 11.012], [1.915, 0.639, 7.555], [9.534, 1.0, 5.762], [1.792, 3.168, 7.684], [2.84, 7.321, 5.18], [8.152, 7.243, 8.378], [7.395, 0.229, 7.981], [2.162, 9.77, 5.294], [4.149, 7.168, 7.48], [7.429, 4.682, 5.498], [3.195, 5.057, 6.264], [1.643, 8.293, 5.677], [4.39, 2.052, 11.796], [5.522, 6.267, 9.711], [9.048, 9.944, 5.495], [7.467, 2.858, 7.411], [6.24, 4.203, 13.901], [5.391, 3.61, 9.995], [7.733, 10.232, 13.311], [4.41, 3.12, 7.408], [1.981, 0.748, 5.909], [4.659, 2.13, 10.212], [0.825, 1.994, 9.842], [5.461, 8.99, 8.662], [1.433, 3.61, 12.249], [7.337, 3.072, 5.803], [9.196, 7.953, 7.349], [1.437, 8.235, 7.274], [3.54, 0.901, 12.651], [7.412, 0.658, 14.59], [9.074, 6.182, 17.989], [1.867, 0.724, 22.049], [0.115, 7.123, 22.473], [0.631, 0.774, 14.691], [1.87, 9.971, 20.465], [6.919, 3.298, 18.844], [5.368, 9.978, 20.461], [8.866, 0.725, 22.047], [5.368, 7.451, 20.662], [9.22, 1.421, 18.418], [5.367, 0.728, 22.046], [7.12, 8.552, 16.381], [8.693, 3.704, 13.97], [5.367, 2.201, 20.656], [7.353, 3.015, 15.467], [7.118, 8.565, 20.945], [7.118, 4.682, 22.418], [5.367, 5.977, 22.05], [0.119, 3.31, 20.947], [3.618, 4.682, 22.422], [0.072, 3.135, 18.809], [2.771, 7.355, 15.36], [0.177, 9.249, 14.694], [4.275, 7.621, 13.483], [3.714, 2.887, 18.835], [5.908, 6.301, 17.841], [0.613, 0.595, 18.358], [0.117, 4.68, 22.418], [8.868, 7.446, 20.652], [8.744, 2.198, 16.605], [7.12, 7.125, 22.472], [7.275, 0.878, 18.55], [7.118, 3.315, 20.944], [1.867, 7.443, 20.659], [5.361, 10.264, 17.487], [3.616, 8.563, 20.949], [8.901, 8.178, 17.667], [7.118, 9.932, 22.42], [0.116, 9.93, 22.416], [7.216, 8.439, 18.872], [1.867, 2.193, 20.657], [2.97, 0.648, 17.579], [3.562, 8.576, 18.846], [3.615, 7.123, 22.477], [7.385, 5.169, 18.299], [8.868, 2.196, 20.658], [3.349, 1.737, 14.054], [1.705, 2.676, 16.357], [1.858, 2.221, 18.333], [3.617, 3.314, 20.947], [5.372, 8.255, 17.964], [9.037, 10.206, 17.229], [1.866, 9.254, 18.048], [1.867, 5.974, 22.05], [5.367, 4.729, 20.463], [3.617, 1.873, 22.473], [3.619, 9.932, 22.422], [2.37, 0.959, 15.629], [7.116, 1.875, 22.471], [8.865, 9.974, 20.462], [9.863, 8.031, 15.907], [5.414, 1.666, 18.414], [8.868, 4.723, 20.461], [0.117, 1.872, 22.476], [2.717, 5.575, 14.486], [7.148, 10.546, 16.588], [4.495, 7.793, 16.173], [8.867, 5.976, 22.044], [7.342, 4.696, 16.391], [0.118, 8.56, 20.944], [1.87, 4.722, 20.466], [0.168, 8.374, 18.791], [6.737, 8.914, 13.201], [2.203, 6.378, 12.414], [7.92, 6.302, 13.881], [0.275, 2.967, 14.279], [2.256, 0.367, 11.933], [6.302, 6.614, 15.406], [4.602, 10.243, 13.028], [9.171, 9.462, 13.308], [1.128, 9.285, 10.972], [1.935, 7.205, 17.151], [3.987, 3.954, 13.472], [8.554, 7.412, 12.125], [0.787, 5.986, 18.59], [7.724, 4.26, 9.796], [1.391, 8.078, 13.69]]}, "run_times": ["melt and quench of 2 cells with the learned potential PET-MAD, 64 runs (160 atoms): 2,224 to 5,007 s each on 4 vCPUs (AMD EPYC, Intel Xeon).", "r²SCAN relaxation, 128 runs (160 atoms): 94 to 841 s each on 16 vCPUs (AMD EPYC, Intel Xeon).", "HSE06 single point, 4 runs (160 atoms): 440 to 697 s each on 16 vCPUs (AMD EPYC, Intel Xeon)."]}